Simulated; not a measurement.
{"formula": "Fe6GaAl5", "space_group": "Cmmm", "property": "electric field gradients and quadrupole couplings", "method": {"name": "r²SCAN", "program": "dft", "known_error": "In our tests on 74 crystals, none a known magnet or with a U, 83 quadrupole couplings lay typically 10% from the measured ones, but small ones can be far off, and in four salts with nearly degenerate d orbitals Fe's Mössbauer splittings were mostly 1.6 to 3 times too large."}, "notes": ["The gradients are for atoms at rest. Vzz is the tensor's principal value of largest size. A coupling is the size of eQVzz/h, for the isotope's tabulated quadrupole moment Q (Stone, IAEA, INDC(NDS)-0833, 2021). A site's number counts its element's sites in the structure's order.", "The gradients are those of the magnetic state, whose order, uneven filling of the orbitals or slight distortion can give a site a gradient or an asymmetry that the structure's symmetry forbids. Where it makes a site's atoms differ, the largest is given. An NQR line leaves out the hyperfine field of that order, which would split it.", "The remaining notes are on the crystal's structure and ground state.", "r²SCAN can give a metal moments that are too large, or that the real one lacks, and can choose the wrong order."], "caution": "Some of these results are doubtful; see the notes after them.", "structure": {"cell": {"a": 3.703, "b": 11.1, "c": 7.463}, "sites": [["Fe", "4k", 0, 0, 0.2507], ["Fe", "8n", 0, 0.3328, 0.2502], ["Ga", "2b", 0.5, 0, 0], ["Al", "2c", 0.5, 0, 0.5], ["Al", "4i", 0, 0.1657, 0], ["Al", "4j", 0, 0.1664, 0.5]], "relaxed_in": "r²SCAN", "starting_structure": "a calculated one from the Alexandria database"}, "values": {"sites": {"Fe1": {"Vzz_1e21_V_per_m2": 1.27, "asymmetry": 0.93}, "Fe2": {"Vzz_1e21_V_per_m2": 1.54, "asymmetry": 0.32}, "Ga": {"Vzz_1e21_V_per_m2": -2.38, "asymmetry": 0.27, "isotope": "69Ga", "quadrupole_coupling_size_MHz": 9.84, "highest_NQR_line_MHz": 4.98}, "Al1": {"Vzz_1e21_V_per_m2": -1.05, "asymmetry": 0.07, "Vzz_axis": "along c", "isotope": "27Al", "quadrupole_coupling_size_MHz": 3.72, "highest_NQR_line_MHz": 1.12}, "Al2": {"Vzz_1e21_V_per_m2": -1.26, "asymmetry": 0.09, "Vzz_axis": "along c", "isotope": "27Al", "quadrupole_coupling_size_MHz": 4.48, "highest_NQR_line_MHz": 1.34}, "Al3": {"Vzz_1e21_V_per_m2": -1.04, "asymmetry": 0.04, "Vzz_axis": "along c", "isotope": "27Al", "quadrupole_coupling_size_MHz": 3.7, "highest_NQR_line_MHz": 1.11}}}, "ground_state": {"method": "r²SCAN", "program": "dft", "energy_above_hull_meV_per_atom": 0, "magnetic_order": "antiferromagnetic"}, "notes_on_the_results": {"notes": ["By Löwdin's projections, Al1's p orbital along the axis of Vzz holds 0.97 electrons, and the two across it 0.79 each on average; Al2's p orbital along the axis of Vzz holds 0.97 electrons, and the two across it 0.78 each on average; Al3's p orbital along the axis of Vzz holds 0.98 electrons, and the two across it 0.79 each on average. These counts move charge from anions to cations, so they compare only between sites with like neighbours, and to about 0.03 electron. In our tests an imbalance of under 0.2 electron followed the gradient poorly.", "At Fe1, Fe2 and Ga, a coarser mesh of k-points may change the gradient by up to a quarter, or by 0.04 × 10²¹ V/m² where it is small.", "Where the asymmetry is near 1, Vzz's sign and axis say little.", "The remaining notes are on the crystal's structure and ground state.", "The crystal's relaxation moved far from the starting structure."]}, "run_times": {"this_property": ["r²SCAN single point with electric field gradients, 2 runs (12 atoms, spin-polarised): 37 s (600 k-points) and 56 s (1,152 k-points) on 16 vCPUs (AMD EPYC).", "r²SCAN single point (12 atoms, 600 k-points, spin-polarised): 37 s on 16 vCPUs (AMD EPYC).", "Together these used 35 vCPU-minutes."]}}